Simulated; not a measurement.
{"material": "amorphous SiO₂/largely crystalline HfO₂ with an oxide layer of 75% Y and 25% P", "family": "dipole layers between amorphous silica and largely crystalline hafnia", "design": {"dopant": "P", "codopant": "Y", "share": 75}, "added_cations_1e14_per_cm2": {"P": 1.81, "Y": 5.44}, "method": "Learned potentials made this structure. NEP89 quenched the two films, and PET-MAD relaxed them, and then, with every mass set to 25 u, melted the middle of the stack at 5000 K, held it at 3200 K for 4.5 ps, cooled it to 1400 K in 9 ps and then to 100 K, and relaxed it. r²SCAN at 500 eV (PAW, Γ point, dipole correction) then relaxed it for up to 12 steps, towards 0.12 eV/Å. Atoms tagged 0 stayed where the potentials put them, and those tagged 2 moved as one body. The undoped stacks' and crystalline oxides' values were calculated beforehand in the DFT code, with the same PAW files. A threshold shift is the vacuum step of a blank, which is the same stack with a layer of HfO₂, less this stack's. In trials with P alone, no chain of bonds joined the silica to the hafnia in 3 of 16 cells. The shift of such a cell is that of two separate faces with the oxide between them, and not of a bonded gate stack.", "check_against_measurements": "This method missed its check: for six elements, differences between mean shifts were 0.32 V off, where 0.25 was allowed and predicting no change gives 0.44. That supports a large change's direction, and not its size. The other quantities are unchecked. No measured shift was compared for P. Measured with Y alone, in other stacks: −0.14 V for 0.1 nm of its oxide, and −0.22 V for 0.7 nm (Zheng et al., IEEE Transactions on Electron Devices, 2022).", "limits": "There is no silicon channel, gate metal or fixed charge, and the layer was put at the interface by hand. The potentials have no explicit long-range electrostatics. PET-MAD's energies favour large dipoles more than r²SCAN's do, so it probably exaggerates differences between layers. The slab's free faces can set its gap. The melt's height is fixed by an assumed volume for each oxide, which the added thickness mostly repeats.", "note": "This is one small glass. Its step scatters from glass to glass by 0.6 to 1.2 V, depending on the layer, so only the mean of many is a prediction. A state's shares are as the DFT code divides it among the atoms, and another division would give other shares.", "zero_of_the_shifts": "The blank only adds HfO₂ to HfO₂, which should shift nothing, yet its vacuum step lies 0.26 ± 0.05 V from that of the stack with no layer, for an unknown cause. So the zero of these shifts is unsure by about that much, and those from the blank were mostly more negative than the measured ones.", "threshold_shift_of_all_cells_V": {"mean": -0.339, "standard_error": 0.076, "cells": 128, "mean_from_the_stack_with_no_layer": -0.074}, "r2SCAN": {"vacuum_step_hafnia_less_silica_eV": -0.646, "slab_gap_eV": 4.45, "highest_filled_state_shares": {"Si": 0.0, "O": 0.95, "Hf": 0.04, "Y": 0.0, "P": 0.0}, "lowest_empty_state_shares": {"Si": 0.09, "O": 0.6, "Hf": 0.04, "Y": 0.27, "P": 0.0}, "threshold_shift_V": -1.436, "largest_force_left_eV_per_angstrom": 0.066, "dopants": {"P": {"effective_coordination_number": 3.96, "oxygen_bond_angstrom": 1.536, "share_of_its_oxygens_on_Si": 0.12, "share_of_its_oxygens_on_Hf": 0.38}, "Y": {"effective_coordination_number": 5.25, "oxygen_bond_angstrom": 2.268, "share_of_its_oxygens_on_Si": 0.46, "share_of_its_oxygens_on_Hf": 0.5}}, "Si_O_Si_bridges": 42, "oxygens_on_one_Si": 12, "O_O_bonds": 0}, "structure_from_the_learned_potentials": {"cell_angstrom": [10.5, 10.5, 30.0], "elements": "Si Si Si O O Si O Si O O O O O Si O Si O Si O O O Si O O Si O O O O O Si Si Si O Si Si O Si O O O O Si O Si O O O O O Si Si O O O Si Si O O O Si O O Si O O O O O O O O Hf O O O Hf O O O O O O O O O O O Hf Hf O O O O Hf O Hf Hf Hf Hf Hf O O O O Hf O Hf O Hf Hf O O O O Hf O O Hf O Hf Hf Hf O O Hf Hf O Hf Hf O O O O Hf O O O O O O O O O O Y O Y P Y O Y O O O Y P O O O O Y O O O O", "tags": "1000001001111010101000100000111111001100000110100011111111101111011010001222122122122221111112211121212112121222112111222112211122122121112212211111111111111111111111", "positions_angstrom": [[4.457, 5.975, 12.083], [4.351, 6.326, 9.046], [2.448, 8.462, 8.198], [2.838, 4.144, 6.357], [7.627, 9.33, 5.5], [5.653, 1.527, 7.947], [5.129, 0.773, 9.289], [7.677, 0.293, 6.194], [6.146, 0.677, 6.628], [1.49, 4.56, 13.328], [8.901, 5.615, 12.419], [3.952, 6.358, 10.582], [3.766, 7.072, 12.994], [7.079, 5.138, 6.3], [9.018, 10.015, 12.255], [1.261, 4.443, 6.607], [2.04, 4.245, 10.654], [0.442, 7.311, 6.548], [3.261, 10.421, 11.267], [1.574, 8.473, 6.814], [0.241, 3.421, 5.806], [9.214, 2.897, 6.122], [9.494, 3.212, 13.2], [8.537, 1.519, 5.463], [8.112, 7.9, 6.13], [5.745, 7.101, 8.888], [7.882, 7.853, 7.751], [10.353, 6.924, 7.999], [10.028, 3.775, 10.542], [0.642, 0.398, 11.108], [0.101, 7.576, 9.494], [9.667, 10.267, 10.786], [7.503, 5.659, 11.54], [0.341, 6.195, 10.291], [7.291, 6.694, 8.74], [4.309, 4.074, 7.036], [7.206, 8.237, 16.474], [8.682, 7.776, 15.853], [3.362, 9.729, 8.545], [4.557, 2.524, 7.348], [8.149, 4.062, 5.738], [8.451, 0.153, 7.612], [8.473, 1.536, 8.48], [9.652, 8.781, 10.071], [3.649, 0.327, 9.655], [7.405, 5.312, 7.892], [1.502, 8.39, 9.493], [3.285, 7.091, 8.112], [7.002, 2.208, 8.55], [9.685, 7.836, 5.695], [4.088, 7.844, 15.656], [9.094, 3.975, 11.885], [7.89, 6.547, 10.215], [3.962, 4.447, 12.384], [0.147, 2.467, 15.58], [9.774, 9.617, 13.642], [2.037, 1.149, 11.178], [8.948, 0.947, 9.934], [0.826, 9.337, 13.453], [4.376, 4.826, 8.47], [2.419, 3.93, 12.207], [6.089, 6.106, 12.155], [2.311, 2.251, 12.313], [0.708, 4.657, 9.837], [0.984, 4.418, 8.227], [2.562, 1.548, 9.678], [4.709, 9.088, 14.761], [9.368, 2.627, 7.72], [8.453, 6.15, 15.791], [7.318, 6.586, 5.565], [1.026, 5.926, 5.97], [5.529, 4.662, 6.11], [1.355, 9.908, 20.478], [3.816, 6.394, 22.714], [6.303, 1.148, 24.473], [3.816, 9.894, 22.716], [6.55, 2.93, 20.417], [6.346, 6.395, 22.516], [1.098, 6.39, 22.537], [2.383, 4.791, 20.039], [6.302, 4.646, 24.471], [3.504, 1.14, 24.534], [5.177, 1.242, 20.789], [8.743, 8.142, 24.537], [1.058, 4.641, 24.494], [6.303, 8.151, 24.466], [9.072, 2.887, 22.722], [8.034, 2.924, 18.952], [6.695, 9.879, 20.419], [3.976, 8.189, 19.215], [5.223, 8.09, 20.841], [10.493, 4.616, 20.925], [4.909, 6.459, 15.841], [6.345, 9.901, 22.512], [2.355, 6.391, 24.117], [8.083, 9.914, 18.886], [1.327, 6.473, 20.399], [9.213, 4.606, 19.337], [10.19, 1.139, 23.017], [9.162, 1.2, 19.183], [7.596, 9.892, 24.101], [2.516, 8.132, 20.74], [1.1, 9.892, 22.536], [7.707, 1.153, 20.666], [3.883, 0.852, 17.047], [2.354, 2.89, 24.117], [9.833, 8.162, 16.938], [10.187, 4.639, 23.019], [7.71, 8.039, 20.52], [7.596, 6.392, 24.104], [2.355, 9.892, 24.118], [9.072, 9.89, 22.72], [10.419, 8.182, 20.86], [2.719, 9.846, 18.899], [6.347, 2.89, 22.514], [1.423, 2.971, 20.332], [6.642, 4.222, 16.966], [10.432, 1.083, 20.817], [7.595, 2.888, 24.103], [3.503, 8.141, 24.533], [4.934, 4.644, 22.998], [6.613, 6.24, 16.955], [6.478, 6.294, 20.384], [1.1, 2.886, 22.535], [3.818, 2.893, 22.718], [9.221, 8.159, 19.135], [3.888, 1.1, 19.103], [2.372, 7.036, 18.474], [4.933, 8.145, 22.995], [4.935, 1.144, 22.997], [2.491, 7.882, 15.312], [1.059, 8.143, 24.494], [8.742, 4.638, 24.535], [7.787, 4.693, 20.726], [10.188, 8.142, 23.019], [5.287, 4.608, 20.834], [2.461, 1.188, 20.608], [0.142, 9.731, 18.862], [1.059, 1.143, 24.494], [8.745, 1.138, 24.536], [10.494, 2.955, 18.933], [9.073, 6.391, 22.725], [3.502, 4.643, 24.532], [5.344, 9.921, 18.9], [6.328, 1.801, 16.341], [2.915, 8.916, 13.278], [4.132, 8.534, 17.142], [5.67, 10.165, 16.602], [10.178, 1.044, 15.9], [2.351, 2.349, 16.408], [8.987, 8.399, 14.389], [1.514, 8.826, 17.138], [4.358, 3.5, 16.472], [9.231, 1.013, 17.063], [5.236, 6.489, 18.648], [3.118, 5.012, 17.888], [5.708, 2.997, 17.024], [7.842, 6.248, 18.648], [10.339, 6.349, 19.022], [2.657, 2.697, 18.566], [9.508, 0.401, 14.668], [10.443, 4.51, 14.729], [1.035, 0.334, 16.208], [7.546, 4.035, 11.265], [1.678, 4.468, 16.418], [5.434, 2.659, 18.562]]}, "structure_after_r2SCAN": {"cell_angstrom": [10.5, 10.5, 30.0], "elements": "Si Si Si O O Si O Si O O O O O Si O Si O Si O O O Si O O Si O O O O O Si Si Si O Si Si O Si O O O O Si O Si O O O O O Si Si O O O Si Si O O O Si O O Si O O O O O O O O Hf O O O Hf O O O O O O O O O O O Hf Hf O O O O Hf O Hf Hf Hf Hf Hf O O O O Hf O Hf O Hf Hf O O O O Hf O O Hf O Hf Hf Hf O O Hf Hf O Hf Hf O O O O Hf O O O O O O O O O O Y O Y P Y O Y O O O Y P O O O O Y O O O O", "tags": "1000001001111010101000100000111111001100000110100011111111101111011010001222122122122221111112211121212112121222112111222112211122122121112212211111111111111111111111", "positions_angstrom": [[4.487, 5.884, 12.074], [4.351, 6.326, 9.046], [2.448, 8.462, 8.198], [2.838, 4.144, 6.357], [7.627, 9.33, 5.5], [5.653, 1.527, 7.947], [5.112, 0.787, 9.288], [7.677, 0.293, 6.194], [6.146, 0.677, 6.628], [1.442, 4.605, 13.205], [8.91, 5.512, 12.382], [3.978, 6.344, 10.59], [3.809, 6.946, 13.025], [7.079, 5.138, 6.3], [8.949, 9.933, 12.16], [1.261, 4.443, 6.607], [2.089, 4.265, 10.59], [0.442, 7.311, 6.548], [3.218, 10.437, 11.227], [1.574, 8.473, 6.814], [0.241, 3.421, 5.806], [9.214, 2.897, 6.122], [9.501, 3.095, 13.118], [8.537, 1.519, 5.463], [8.112, 7.9, 6.13], [5.745, 7.101, 8.888], [7.882, 7.853, 7.751], [10.353, 6.924, 7.999], [10.079, 3.721, 10.504], [0.599, 0.402, 11.056], [0.108, 7.562, 9.49], [9.637, 10.251, 10.735], [7.528, 5.573, 11.496], [0.325, 6.183, 10.292], [7.291, 6.694, 8.74], [4.309, 4.074, 7.036], [7.176, 8.069, 16.25], [8.671, 7.625, 15.675], [3.362, 9.729, 8.545], [4.557, 2.524, 7.348], [8.149, 4.062, 5.738], [8.451, 0.153, 7.612], [8.473, 1.536, 8.48], [9.65, 8.79, 9.977], [3.624, 0.351, 9.634], [7.405, 5.312, 7.892], [1.523, 8.357, 9.507], [3.285, 7.091, 8.112], [7.002, 2.208, 8.55], [9.685, 7.836, 5.695], [4.031, 7.711, 15.457], [9.111, 3.887, 11.826], [7.9, 6.521, 10.207], [3.972, 4.359, 12.347], [0.122, 2.372, 15.422], [9.739, 9.508, 13.516], [1.987, 1.154, 11.13], [8.91, 0.952, 9.931], [0.785, 9.241, 13.273], [4.376, 4.826, 8.47], [2.405, 3.93, 12.152], [6.117, 5.987, 12.134], [2.25, 2.258, 12.259], [0.724, 4.654, 9.828], [0.984, 4.418, 8.227], [2.517, 1.552, 9.627], [4.638, 8.986, 14.582], [9.368, 2.627, 7.72], [8.493, 5.997, 15.618], [7.318, 6.586, 5.565], [1.026, 5.926, 5.97], [5.529, 4.662, 6.11], [1.353, 9.811, 20.272], [3.829, 6.291, 22.499], [6.316, 1.045, 24.258], [3.829, 9.79, 22.501], [6.541, 2.824, 20.202], [6.359, 6.291, 22.302], [1.112, 6.287, 22.323], [2.383, 4.694, 19.823], [6.315, 4.542, 24.256], [3.517, 1.037, 24.319], [5.171, 1.14, 20.565], [8.756, 8.039, 24.322], [1.071, 4.538, 24.279], [6.316, 8.047, 24.252], [9.086, 2.784, 22.507], [8.015, 2.827, 18.748], [6.684, 9.773, 20.198], [3.966, 8.081, 19.015], [5.229, 7.99, 20.625], [10.502, 4.513, 20.709], [4.834, 6.321, 15.685], [6.358, 9.798, 22.298], [2.368, 6.288, 23.902], [8.07, 9.812, 18.684], [1.319, 6.372, 20.182], [9.199, 4.503, 19.139], [10.203, 1.036, 22.802], [9.149, 1.101, 18.997], [7.609, 9.789, 23.886], [2.522, 8.026, 20.54], [1.113, 9.789, 22.321], [7.7, 1.048, 20.462], [3.831, 0.726, 16.819], [2.368, 2.786, 23.902], [9.803, 8.058, 16.755], [10.2, 4.536, 22.804], [7.709, 7.929, 20.302], [7.609, 6.289, 23.889], [2.368, 9.788, 23.903], [9.085, 9.787, 22.505], [10.423, 8.083, 20.646], [2.715, 9.739, 18.702], [6.36, 2.787, 22.299], [1.421, 2.876, 20.114], [6.624, 4.093, 16.721], [10.435, 0.979, 20.608], [7.608, 2.785, 23.888], [3.516, 8.038, 24.318], [4.947, 4.54, 22.783], [6.572, 6.106, 16.764], [6.476, 6.185, 20.175], [1.113, 2.782, 22.32], [3.831, 2.789, 22.503], [9.216, 8.064, 18.934], [3.872, 0.995, 18.886], [2.345, 6.933, 18.281], [4.946, 8.042, 22.78], [4.948, 1.04, 22.782], [2.425, 7.775, 15.139], [1.072, 8.04, 24.279], [8.755, 4.535, 24.32], [7.791, 4.592, 20.534], [10.202, 8.038, 22.804], [5.286, 4.498, 20.61], [2.461, 1.094, 20.392], [0.135, 9.627, 18.657], [1.072, 1.04, 24.279], [8.758, 1.035, 24.321], [10.484, 2.85, 18.725], [9.086, 6.288, 22.51], [3.515, 4.54, 24.317], [5.327, 9.812, 18.675], [6.28, 1.674, 16.093], [2.859, 8.785, 13.125], [4.087, 8.412, 16.94], [5.616, 10.046, 16.377], [10.164, 0.95, 15.736], [2.337, 2.249, 16.204], [8.978, 8.257, 14.216], [1.51, 8.733, 16.969], [4.331, 3.384, 16.256], [9.211, 0.914, 16.891], [5.219, 6.374, 18.439], [3.12, 4.918, 17.675], [5.686, 2.873, 16.789], [7.804, 6.114, 18.438], [10.312, 6.246, 18.813], [2.651, 2.604, 18.353], [9.474, 0.295, 14.521], [10.412, 4.453, 14.65], [1.017, 0.234, 16.017], [7.584, 3.962, 11.161], [1.648, 4.375, 16.236], [5.428, 2.534, 18.325]]}, "run_times": ["melt and quench of 2 cells with the learned potential PET-MAD, 64 runs (166 atoms): 2,109 to 5,119 s each on 4 vCPUs (AMD EPYC, Intel Xeon).", "r²SCAN relaxation, 128 runs (166 atoms): 110 to 1,414 s each on 16 vCPUs (AMD EPYC, Intel Xeon).", "HSE06 single point, 4 runs (166 atoms): 738 to 1,141 s each on 16 vCPUs (Intel Xeon)."]}